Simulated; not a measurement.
{"formula": "AgCNH2S2", "space_group": "I-42d", "property": "second-order optical susceptibility", "method": {"name": "r²SCAN perturbation theory to third order, for the electrons at low frequency with the ions held", "program": "The DFT code, with our own scripts for the figures over directions", "known_error": "In our tests on 17 crystals with gaps over 1.5 eV in r²SCAN, a main entry was typically 15% from the one measured with infrared light and at worst 3 times it, in NaNO₂, and small entries were far rougher."}, "notes": ["The response has local fields but no excitons, and keeps r²SCAN's own gap, which is about 2.2 eV on its k-mesh, though a mesh can miss the band edges.", "d is half of χ⁽²⁾, in Voigt's notation with x, y and z along a, b and c. Symmetry, and Kleinman's at low frequency, gives the entries that aren't listed, and all change sign in the inverted crystal.", "A powder's d is Kurtz and Perry's root mean square over orientations, which ignores phase matching. The largest d is a size, without its sign.", "Miller's ratio is the powder's d over the cube of the mean linear susceptibility.", "The groups that contain hydrogen are held in one orientation here. In a real crystal such groups often turn or are disordered, which can average their share of the effect away.", "The remaining notes are on the crystal's structure and ground state.", "r²SCAN puts Cu's and Ag's filled d levels too high, so such a compound's gap is typically 0.6 to 1.1 eV too narrow, and can close."], "structure": {"cell": {"a": 8.057, "c": 12.046}, "sites": [["Ag", "8c", 0, 0, 0.151], ["C", "8d", 0.369, 0.25, 0.125], ["N", "8d", 0.5327, 0.25, 0.125], ["H", "16e", 0.0975, 0.6558, 0.589], ["S", "16e", 0.1006, 0.734, 0.9509]], "relaxed_in": "r²SCAN", "starting_structure": "a calculated one from the Materials Project"}, "values": {"powder_d_pm_per_V": 9.54, "largest_d_with_pump_and_harmonic_polarised_alike_pm_per_V": 13.0, "light_polarised_for_that_d": "at θ = 55° from z and φ = 45° from x", "d_pm_per_V": {"d14": -11.3}, "refractive_indices_for_light_polarised": {"across c": 2.284, "along c": 2.158}, "miller_ratio_pm_per_V": 0.146}, "ground_state": {"method": "r²SCAN", "program": "dft", "energy_above_hull_meV_per_atom": 76, "magnetic_order": "none"}, "run_times": {"this_property": ["r²SCAN DFPT Raman tensors and χ⁽²⁾ with their ground state (28 atoms, 3×3×3 k-mesh, further k-points of its own for the field's response): 78 s on 16 vCPUs (Intel Xeon)."]}}